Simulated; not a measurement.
{"formula": "MnIr4", "space_group": "I4/m", "property": "phonon-limited electrical resistivity", "method": {"name": "Harmonic phonons and their coupling to each spin's electrons by linear response in PBEsol, without spin–orbit coupling, and then the Boltzmann equation with the spins held in the ground state's order, whose result our own script scales to the converged plasma energies", "program": "dft", "known_error": "It leaves out magnons and disorder of the spins, and in our tests it gave 0.24 to 0.79 times the measured resistivities of seven magnets that are ordered at 300 K, and Fe's current a polarisation of 21%, against 77% measured in a film (arXiv:2412.20531)."}, "notes": ["Its metals are perfectly ordered here, and a real alloy of them may not be. The resistivity is the ordered model's. Scattering by disorder is left out, and can far outweigh the phonons', so the disordered alloy's may be many times higher.", "The mesh of phonons stands for a supercell 11 Å wide.", "The resistivity that is given without an axis is the inverse of the conductivity's mean over directions, any mean free path is a mean too, and each plasma energy a root mean square.", "Magnons and disorder of the spins are left out. They add to the resistivity and mix the two spins' currents, the more so the nearer the ordering temperature is, which isn't calculated here. Spin–orbit coupling, which mixes the spins, is left out too, and may matter with Ir.", "A magnet's phonons are interpolated plainly, with no correction from the mesh for the Fermi surface, which can put λ a fifth or more off.", "These numbers are for spins that are held in order, which can itself make directions differ. If the real crystal orders only below 300 K, or not at all, then at 300 K its current isn't polarised, and any disordered moments may scatter more than the phonons do.", "It's in PBEsol since we don't run r²SCAN's linear response on magnets.", "The remaining notes are on the crystal's structure and ground state.", "A non-collinear magnetic order, of which none was calculated, may be lower.", "r²SCAN can give a metal moments that are too large, or that the real one lacks, and can choose the wrong order."], "caution": "Some of these results are doubtful; see the notes after them.", "values": {"resistivity_300K_microohm_cm": 20, "resistivity_by_axis_300K_microohm_cm": {"a": 20, "c": 21}, "current_weighted_mean_free_path_300K_nm": 4.9, "size_of_the_currents_spin_polarisation_percent": 0, "carriers_by_spin": {"each": {"plasma_energy_eV": 3.5, "states_at_fermi_level_per_eV_per_atom": 0.43, "electron_phonon_coupling_lambda": 0.45, "transport_electron_phonon_coupling": 0.46}}}, "structure": {"cell": {"a": 6.044, "c": 3.837}, "sites": [["Mn", "2a", 0, 0, 0], ["Ir", "8h", 0.1986, 0.3976, 0]], "relaxed_in": "r²SCAN", "starting_structure": "a calculated one, made by putting other elements into a structure from the Materials Project or the Crystallography Open Database and relaxing it with the learned potential PET-OMat"}, "ground_state": {"method": "r²SCAN", "program": "dft", "energy_above_hull_meV_per_atom": 17, "magnetic_order": "antiferromagnetic"}, "notes_on_the_results": {"notes": ["The values aren't for the structure given, but for the one to which it relaxes again in PBEsol, where its volume is 3.2% smaller. The moments within its atoms' spheres are 32% below the ground state's.", "The two spins conduct alike along every direction, so the current isn't polarised.", "Any mean free path isn't scaled to the converged plasma energies, and its convergence wasn't checked. With an eighth of the points on the mesh for the Fermi surface, the resistivity differs by up to 2%. For any spin that carries much of the current, the full mesh's density of states is within 3% of the converged one. The phonons' own mesh wasn't refined. At q = (0.5, 0, 0) and q = (0.5, 0, 0.5) in the reciprocal axes of the cell that is given, where a distortion would double the magnetic cell, the phonons are merely interpolated, so an instability there could be missed."]}, "run_times": {"this_property": ["PBEsol single point, 2 runs (10 atoms, spin-polarised): 10 s (72 k-points) and 38 s (648 k-points) on 4 vCPUs (Intel Xeon).", "PBEsol relaxation (10 atoms, 252 k-points, spin-polarised, 7 steps): 5 s on 16 vCPUs (AMD EPYC).", "PBEsol DFPT electron–phonon coupling with its ground state and Boltzmann resistivity (10 atoms, 216 k-points, 8-point q-mesh, 4,096-point fine k- and q-mesh, spin-polarised): 59 min on 60 vCPUs (Intel Xeon).", "Together these used 59 vCPU-hours."]}}